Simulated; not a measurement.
{"formula": "Pd2AuF6", "space_group": "C2/m", "property": "effective masses", "method": {"name": "r²SCAN+rVV10 without spin–orbit coupling or phonons, as the bare bands' conductivity masses, averaged over each edge's carriers at 300 K", "program": "The DFT code and BoltzTraP2 26.3.1"}, "notes": ["A carrier's mass is the harmonic mean over directions.", "The distance to the next band is the least at one k-point, among the states within 0.1 eV of the edge.", "The moments are held in their order, which a real crystal may have lost at 300 K. Another order, even of nearly the same energy, can halve or double a heavy mass.", "Values are capped at 50 mₑ. A heavier mass is only rough, and the interpolation's noise can make it far too light.", "The remaining notes are on the crystal's structure and ground state.", "Without a U, the gap in r²SCAN+rVV10 of a compound with moments on an open d shell can be several times too narrow.", "r²SCAN+rVV10 can choose the wrong magnetic order, or give one to a crystal that really has none."], "caution": "Some of these results are doubtful; see the notes after them.", "values": {"electron_mass_mₑ": 8.1, "electron_masses_by_direction_mₑ": {"along b": 3.2, "at 36° from the normal to the ab plane": 23, "at 22° from [10−1]": "over 50"}, "electron_mass_within_layers_mₑ": 5.7, "electron_density_of_states_mass_mₑ": 15, "effective_density_of_conduction_states_at_300_K_per_cm3": 1.5e+21, "distance_to_the_next_conduction_band_of_its_spin_eV": 0.16, "hole_mass_mₑ": 2.4, "hole_masses_by_direction_mₑ": {"at 2° from the normal to the ab plane": 1.5, "along b": 2.4, "at 2° from a": 7.2}, "hole_mass_within_layers_mₑ": 3.0, "hole_density_of_states_mass_mₑ": 2.8, "effective_density_of_valence_states_at_300_K_per_cm3": 1.2e+20, "distance_to_the_next_valence_band_of_its_spin_eV": 0.31}, "structure": {"cell": {"a": 12.371, "b": 6.84, "c": 3.285, "beta": 97.75}, "sites": [["Pd", "4e", 0.25, 0.25, 0], ["Au", "2c", 0, 0, 0.5], ["F", "4i", 0.2397, 0, 0.3027], ["F", "8j", 0.0939, 0.2313, 0.7862]], "relaxed_in": "r²SCAN+rVV10", "starting_structure": "a calculated one from the Alexandria database"}, "ground_state": {"method": "r²SCAN+rVV10", "program": "dft", "energy_above_hull_meV_per_atom": 150, "magnetic_order": "antiferromagnetic"}, "notes_on_the_results": {"notes": ["Electrons: 3.18 mₑ along b, 22.8 at 36° from the normal to the ab plane and 93 at 22° from [10−1], with a harmonic mean of 8.12. Within the layers the mass runs from 3.18 mₑ along b to 26.2 at 14° from [101], with a harmonic mean of 5.67. Their density-of-states mass, with all bands and valleys, is 15.5 mₑ. At the edge's own wavevector, the next band of its spin lies 0.82 eV higher. Among the states within 0.1 eV of the edge, that vertical distance falls to about 0.16 eV.", "The gap of these bands, 0.53 eV, is well under HSE06's, 2.01, so their edges may be other states than the real ones, or have other shapes.", "The magnetic cell is twice as large as the crystal's primitive cell. That folds the bands, so the next band can be the same one, brought from another wavevector."], "on_the_method": {"known_error": "We have no test on magnets or on bands as narrow as its electrons', whose masses depend strongly on the functional, and whose real carriers often hop as small polarons."}}, "run_times": {"this_property": ["r²SCAN+rVV10 single point with band energies, 5 runs (18 atoms, 162 k-points, spin-polarised): from 12 s (bands at 1 k-point) to 44 s (bands at 320 k-points) on 16 vCPUs (AMD EPYC), summing to 2.6 min.", "BoltzTraP2, band interpolation and Boltzmann transport (18 atoms, 12 bands, 328 irreducible k-points): 8 s on 4 vCPUs (AMD EPYC).", "Together these used 42 vCPU-minutes."]}}